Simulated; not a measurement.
{"formula": "Hg3AsS4Cl", "space_group": "P6_3mc", "property": "an insulator's quasiparticle gap, with spin–orbit coupling", "method": {"name": "G₀W₀ with spin–orbit coupling, starting from the crystal as relaxed in r²SCAN", "program": "dft", "run_in": "G₀W₀ with spin–orbit coupling", "as_run": ["G₀W₀ from r²SCAN, by the DFT code, on the structure that r²SCAN relaxed in the DFT code, with the screening's full dependence on frequency and without phonons. Each band edge is then moved as spin–orbit coupling moves it in r²SCAN."], "by_quantity": ["band gap, least direct gap: G₀W₀ from r²SCAN, plus r²SCAN's shift by spin–orbit coupling"], "in_general": "One step of many-body perturbation theory corrects the band edges, usually r²SCAN's. With elements beyond Ni, each then moves as spin–orbit coupling moves it in r²SCAN. Excitons and phonons are left out. On 23 heavy-atom crystals it missed measured gaps by 0.2 eV on average and 0.9 at worst, mostly too wide. Beyond those, CsF's was 0.8 too narrow. Copper's filled d levels make gaps about 1 eV too narrow, probably partly because our basis is incomplete. The DFT code calculates the quasiparticle levels, and r²SCAN's with and without the coupling. Our own scripts extrapolate the first in plane waves and k-points, interpolate them onto the crystal's denser bands, and add the coupling's effect.", "caveats": ["No parameter was fitted to measurement, but r²SCAN is G₀W₀'s usual start here because it came nearest to measured gaps in tests, which may have included this crystal."]}, "notes": ["G₀W₀ from r²SCAN, by the DFT code, on the structure that r²SCAN relaxed in the DFT code, with the screening's full dependence on frequency and without phonons. Each band edge is then moved as spin–orbit coupling moves it in r²SCAN."], "caution": "Some of these results are doubtful; see the notes after them.", "values": {"band_gap_by_G₀W₀_plus_r²SCAN's_shift_by_spin–orbit_coupling_in_eV": 2.61, "least_direct_gap_by_G₀W₀_plus_r²SCAN's_shift_by_spin–orbit_coupling_in_eV": 3.01, "excess_of_the_least_direct_gap_over_the_band_gap_by_G₀W₀_plus_r²SCAN's_shift_by_spin–orbit_coupling_in_eV": 0.41}, "structure": {"cell": {"a": 7.511, "c": 9.263}, "sites": [["Hg", "6c", 0.4967, 0.5033, 0], ["As", "2a", 0, 0, 0.0166], ["S", "2b", "1/3", "2/3", 0.1349], ["S", "6c", 0.1487, 0.8513, 0.3853], ["Cl", "2b", "1/3", "2/3", 0.7115]], "relaxed_in": "r²SCAN", "starting_structure": "a measured one from the Crystallography Open Database"}, "notes_on_the_results": {"notes": ["Band gap in G₀W₀, with spin–orbit coupling: 2.61 eV, indirect, from K to a point near k = (0.01, 0, 0.23). The least direct gap is 3.01 eV, at a point near k = (0.03, 0.03, 0). Here k is in the reciprocal axes of the conventional cell. Without the coupling the band gap is 2.60 eV. The steps and the error that follow are of that gap.", "In r²SCAN, G₀W₀'s two edge states lie 1.75 eV apart. With bare exact exchange in place of r²SCAN's exchange and correlation they would lie 7.7 eV apart, so screening takes back 5.1 eV. The quasiparticles' weights Z are 0.76 at the top and 0.79 at the bottom.", "Convergence: 18 k-points, with the screening and the empty bands cut off at 100 eV, give an unconverged 2.49 eV. Extrapolating the mesh, from 8 and 18 points, changes that by +0.04 eV. Extrapolating the basis, by runs with harder PAW files and cutoffs of up to 260 eV on a coarser mesh, and by a remainder that is fitted to higher cutoffs in small cells, changes it by +0.06 eV. An edge lies between the mesh's points, where the correction is interpolated. The numerical error is about ±0.07 eV, mostly from the basis."], "on_the_method": {"caveats": ["An edge lies between the mesh's points, where the correction is interpolated. The numerical error is about ±0.07 eV, mostly from the basis."], "uncertainty_of_the_calculation": {"band gap": "0.07 eV"}}}, "run_times": {"this_calculation": ["G₀W₀@r²SCAN quasiparticle energies with their ground state, 4 runs (18 atoms): from 14 s (1 k-point, 1,134 bands, 100 eV screening cutoff) to 46 s (1 k-point, 2,284 bands, 165 eV screening cutoff) on 4 vCPUs (AMD EPYC), summing to 2.1 min.", "G₀W₀@r²SCAN quasiparticle energies with their ground state, 2 runs (18 atoms): 58 s (18 k-points, 1,134 bands, 100 eV screening cutoff) and 89 s (1 k-point, 4,414 bands, 260 eV screening cutoff) on 16 vCPUs (AMD EPYC).", "r²SCAN single point with band energies, 2 runs (18 atoms, 3×3×3 k-mesh): 11 s (bands at 3 k-points) and 14 s (bands at 4 k-points) on 4 vCPUs (AMD EPYC).", "r²SCAN+SOC single point with band energies (18 atoms, 3×3×3 k-mesh, with a search for the band edges over many further k-points): 33 s on 16 vCPUs (AMD EPYC).", "Together these used 58 vCPU-minutes."]}}